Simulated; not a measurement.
{"formula": "KPb2", "space_group": "P6_3/mmc", "property": "orbital make-up of the electronic states", "method": {"name": "r²SCAN, with Löwdin's projections of the states", "program": "our DFT code", "known_error": "In our tests on 61 crystals, our DFT code and VASP agreed within 0.05 eV on a centre and 1 point on a share nine times in ten, but another choice of orbitals often changes a share by 10 to 60% of itself, and typically moves a centre by 0.1 eV, or by 0.3 for an early metal's d and 0.7 for a metal's p."}, "notes": ["Our DFT code projects the states on free atoms' orbitals, made orthogonal by Löwdin's method, and our own script averages over energy, so counts and shares are approximate.", "A shell's centre is the mean energy of the middle 80% of its filled states, over all its element's atoms, and its marks are the means around their 10% and 90% points. Its count includes its share of the bonds, so a formally empty shell has one too.", "Energies are from the Fermi level, and states are counted down to −17 eV. A shell may have gaps between its marks, so its centre is a mean and needn't be a level. Weight in a distant band can pull a mark far out, and the centre too.", "Densities of states are of both spins, and are converged to about 5%, except beside narrow peaks and in dips. Those at the Fermi level are averaged over about 0.1 eV, so beside a steep edge they take in its tail.", "The empty d shell of K isn't projected on, though those of Ca, Sr and Ba are. So the other atoms' figures take in part of that weight, and can read up to about a fifth higher than they would beside one of those three.", "The rest of the states lies in shells that aren't named, such as most elements' outer s, or in no orbital, as between the atoms. Most metals' empty p shells aren't projected on, so their neighbours' counts and shares take in part of that weight.", "These states are calculated without spin–orbit coupling, which would split Pb 6p."], "values": {"filled_shells": {"K 3p": {"electrons_per_atom": 6.0, "centre_eV": -15.27, "lower_mark_eV": -15.3, "upper_mark_eV": -15.2}, "Pb 6s": {"electrons_per_atom": 1.8, "centre_eV": -8.19, "lower_mark_eV": -10.4, "upper_mark_eV": -4.6}, "Pb 6p": {"electrons_per_atom": 2.5, "centre_eV": -1.96, "lower_mark_eV": -7.0, "upper_mark_eV": -0.4}}, "states_at_the_fermi_level_per_eV_per_atom": 0.39, "mean_states_per_eV_per_atom_in_ranges_from_the_fermi_level": {"−1.5 to 0 eV": 0.52, "−0.3 to 0 eV": 0.52, "0 to 0.3 eV": 0.41, "0 to 1.5 eV": 0.42}, "shares_at_the_fermi_level_percent": {"Pb 6p": 85, "Pb 6s": 9, "the rest": 6}, "states_at_the_fermi_level_per_eV_per_atom_of_its_element": {"Pb 6s": 0.052, "Pb 6p": 0.49}}, "structure": {"cell": {"a": 6.714, "c": 10.832}, "sites": [["K", "4f", "1/3", "2/3", 0.0651], ["Pb", "2a", 0, 0, 0], ["Pb", "6h", 0.8332, 0.6664, 0.25]], "relaxed_in": "r²SCAN", "starting_structure": "a measured one from the Crystallography Open Database"}, "ground_state": {"method": "r²SCAN", "program": "our DFT code", "energy_above_hull_meV_per_atom": 13, "magnetic_order": "none"}, "notes_on_the_results": {"notes": ["Within 1.5 eV of the Fermi level the density of states, per eV and atom and averaged over about 0.1 eV, is highest (0.66) at −1.35 eV. Within 1.5 eV of the Fermi level it is lowest (0.37) at +0.60 eV."]}, "run_times": {"this_property": ["Our DFT code, r²SCAN single point with density of states (12 atoms, 144 k-points, 864-point k-mesh for the density of states): 22 s on 16 vCPUs (AMD EPYC)."]}}